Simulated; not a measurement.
{"series": "Ions by the loss of O from NOFₙ, in the gas", "what_changes": "the number of F ligands, n", "about": "These values are gathered from the members' own records, and the series may have further members that aren't given here. A pair of members is compared in the methods that have both. The methods disagree on it if two put it in opposite orders, each by more than any stated margin, and it's otherwise too close to tell if one is within that margin. Signs are counted likewise. A percentage is null where the mean size is within the margin. Agreement between methods doesn't show that they're right.", "quantities": [{"quantity": "the threshold at 0 K of dissociative attachment, with the electron on what is lost, in eV", "methods_and_checks": ["A threshold is the least energy that an electron has to bring for the parts at rest, with no barrier or resonance calculated, and a negative one means that the step gives out energy. Single points in PySCF, in a triple-zeta basis with diffuse functions (quadruple zeta for CCSD(T)), on ωB97X-D3(BJ) structures, with a shared spin–orbit shift and, unless the value is vertical, zero-point energy. A member may never have been made. Each ion has the lowest form that any start reached. Other isomers weren't searched for, and may lie lower. Thresholds of attachment aren't checked against measurements."], "members": [{"member": "e⁻ + NO → N + O⁻", "ωB97M-V": 5.09, "PBE0-D3(BJ)": 5.15, "r²SCAN-D4": 4.97, "B2GP-PLYP-D3(BJ)": 5.0, "CCSD(T)": 4.96}, {"member": "e⁻ + FNO → NF + O⁻", "ωB97M-V": 4.31, "PBE0-D3(BJ)": 4.24, "r²SCAN-D4": 4.26, "B2GP-PLYP-D3(BJ)": 4.24, "CCSD(T)": 4.34}, {"member": "e⁻ + F3NO → NF3 + O⁻", "ωB97M-V": 1.42, "PBE0-D3(BJ)": 1.7, "r²SCAN-D4": 1.85, "B2GP-PLYP-D3(BJ)": 1.51, "CCSD(T)": 1.41}], "agreement": {"margin": 0.05, "all methods": {"on_each_member's_sign": {"agree": 3, "disagree": 0}, "on_each_pair's_order": {"agree": 3, "disagree": 0}}, "PBE0-D3(BJ) against ωB97M-V": {"on_each_member's_sign": {"agree": 3, "disagree": 0}, "on_each_pair's_order": {"agree": 3, "disagree": 0}, "mean_difference": 0.09, "mean_absolute_difference_as_percent_of_the_mean_size": 3.8, "mean_absolute_difference_in_changes_between_members_as_percent_of_their_mean_size": 9.5}, "r²SCAN-D4 against ωB97M-V": {"on_each_member's_sign": {"agree": 3, "disagree": 0}, "on_each_pair's_order": {"agree": 3, "disagree": 0}, "mean_difference": 0.0867, "mean_absolute_difference_as_percent_of_the_mean_size": 5.5, "mean_absolute_difference_in_changes_between_members_as_percent_of_their_mean_size": 15.0}, "B2GP-PLYP-D3(BJ) against ωB97M-V": {"on_each_member's_sign": {"agree": 3, "disagree": 0}, "on_each_pair's_order": {"agree": 3, "disagree": 0}, "mean_difference": -0.0233, "mean_absolute_difference_as_percent_of_the_mean_size": 2.3, "mean_absolute_difference_in_changes_between_members_as_percent_of_their_mean_size": 4.9}, "CCSD(T) against ωB97M-V": {"on_each_member's_sign": {"agree": 3, "disagree": 0}, "on_each_pair's_order": {"agree": 3, "disagree": 0}, "mean_difference": -0.0367, "mean_absolute_difference_as_percent_of_the_mean_size": 1.6, "mean_absolute_difference_in_changes_between_members_as_percent_of_their_mean_size": 4.4}}}, {"quantity": "the threshold at 0 K of dissociative ionisation, in eV", "methods_and_checks": ["A threshold is the least energy that an electron has to bring for the parts at rest, with no barrier or resonance calculated, and a negative one means that the step gives out energy. Single points in PySCF, in a triple-zeta basis with diffuse functions (quadruple zeta for CCSD(T)), on ωB97X-D3(BJ) structures, with a shared spin–orbit shift and, unless the value is vertical, zero-point energy. A member may never have been made. Each ion has the lowest form that any start reached. Other isomers weren't searched for, and may lie lower. The check that follows covers only the members that are marked as within it. On 16 measured thresholds of dissociative ionisation (of halomethanes, three hydrides and three carbonyls), ωB97M-V is off by a mean of 0.25 eV (2.1%), which passes the limit of 3% that was set beforehand, as do its trends."], "members": [{"member": "e⁻ + NO → N⁺ + O + 2 e⁻", "ωB97M-V": 21.09, "PBE0-D3(BJ)": 21.21, "r²SCAN-D4": 21.26, "B2GP-PLYP-D3(BJ)": 20.87, "CCSD(T)": 20.85}, {"member": "e⁻ + FNO → NF⁺ + O + 2 e⁻", "ωB97M-V": 17.97, "PBE0-D3(BJ)": 17.99, "r²SCAN-D4": 18.2, "B2GP-PLYP-D3(BJ)": 17.91, "CCSD(T)": 17.93}, {"member": "e⁻ + F3NO → NF3⁺ + O + 2 e⁻", "ωB97M-V": 15.34, "PBE0-D3(BJ)": 15.28, "r²SCAN-D4": 15.56, "B2GP-PLYP-D3(BJ)": 15.36, "CCSD(T)": 15.4}], "agreement": {"margin": 0.05, "all methods": {"on_each_member's_sign": {"agree": 3, "disagree": 0}, "on_each_pair's_order": {"agree": 3, "disagree": 0}}, "PBE0-D3(BJ) against ωB97M-V": {"on_each_member's_sign": {"agree": 3, "disagree": 0}, "on_each_pair's_order": {"agree": 3, "disagree": 0}, "mean_difference": 0.0267, "mean_absolute_difference_as_percent_of_the_mean_size": 0.4, "mean_absolute_difference_in_changes_between_members_as_percent_of_their_mean_size": 3.1}, "r²SCAN-D4 against ωB97M-V": {"on_each_member's_sign": {"agree": 3, "disagree": 0}, "on_each_pair's_order": {"agree": 3, "disagree": 0}, "mean_difference": 0.207, "mean_absolute_difference_as_percent_of_the_mean_size": 1.1, "mean_absolute_difference_in_changes_between_members_as_percent_of_their_mean_size": 1.0}, "B2GP-PLYP-D3(BJ) against ωB97M-V": {"on_each_member's_sign": {"agree": 3, "disagree": 0}, "on_each_pair's_order": {"agree": 3, "disagree": 0}, "mean_difference": -0.0867, "mean_absolute_difference_as_percent_of_the_mean_size": 0.6, "mean_absolute_difference_in_changes_between_members_as_percent_of_their_mean_size": 4.2}, "CCSD(T) against ωB97M-V": {"on_each_member's_sign": {"agree": 3, "disagree": 0}, "on_each_pair's_order": {"agree": 3, "disagree": 0}, "mean_difference": -0.0733, "mean_absolute_difference_as_percent_of_the_mean_size": 0.6, "mean_absolute_difference_in_changes_between_members_as_percent_of_their_mean_size": 5.2}}}, {"quantity": "the threshold at 0 K of dissociative attachment, with the electron on what remains, in eV", "methods_and_checks": ["A threshold is the least energy that an electron has to bring for the parts at rest, with no barrier or resonance calculated, and a negative one means that the step gives out energy. Single points in PySCF, in a triple-zeta basis with diffuse functions (quadruple zeta for CCSD(T)), on ωB97X-D3(BJ) structures, with a shared spin–orbit shift and, unless the value is vertical, zero-point energy. A member may never have been made. Each ion has the lowest form that any start reached. Other isomers weren't searched for, and may lie lower. Thresholds of attachment aren't checked against measurements."], "members": [{"member": "e⁻ + FNO → NF⁻ + O", "ωB97M-V": 5.53, "PBE0-D3(BJ)": 5.52, "r²SCAN-D4": 5.65, "B2GP-PLYP-D3(BJ)": 5.46, "CCSD(T)": 5.53}, {"member": "e⁻ + F3NO → NF3⁻ (much stretched) + O", "note": "NF3⁻ has 1 stretched or broken N–F bond (2.22 Å). Without the long bond, its pieces are NF2 (Hirshfeld charge -0.29) and F (Hirshfeld charge -0.70).", "ωB97M-V": 1.62, "PBE0-D3(BJ)": 1.74, "r²SCAN-D4": 1.85, "B2GP-PLYP-D3(BJ)": 1.46, "CCSD(T)": 1.55}], "agreement": {"margin": 0.05, "all methods": {"on_each_member's_sign": {"agree": 2, "disagree": 0}, "on_each_pair's_order": {"agree": 1, "disagree": 0}}, "PBE0-D3(BJ) against ωB97M-V": {"on_each_member's_sign": {"agree": 2, "disagree": 0}, "on_each_pair's_order": {"agree": 1, "disagree": 0}, "mean_difference": 0.055, "mean_absolute_difference_as_percent_of_the_mean_size": 1.8, "mean_absolute_difference_in_changes_between_members_as_percent_of_their_mean_size": 3.3}, "r²SCAN-D4 against ωB97M-V": {"on_each_member's_sign": {"agree": 2, "disagree": 0}, "on_each_pair's_order": {"agree": 1, "disagree": 0}, "mean_difference": 0.175, "mean_absolute_difference_as_percent_of_the_mean_size": 4.9, "mean_absolute_difference_in_changes_between_members_as_percent_of_their_mean_size": 2.8}, "B2GP-PLYP-D3(BJ) against ωB97M-V": {"on_each_member's_sign": {"agree": 2, "disagree": 0}, "on_each_pair's_order": {"agree": 1, "disagree": 0}, "mean_difference": -0.115, "mean_absolute_difference_as_percent_of_the_mean_size": 3.2, "mean_absolute_difference_in_changes_between_members_as_percent_of_their_mean_size": 2.3}, "CCSD(T) against ωB97M-V": {"on_each_member's_sign": {"agree": 2, "disagree": 0}, "on_each_pair's_order": {"agree": 1, "disagree": 0}, "mean_difference": -0.035, "mean_absolute_difference_as_percent_of_the_mean_size": 1.0, "mean_absolute_difference_in_changes_between_members_as_percent_of_their_mean_size": 1.8}}}]}